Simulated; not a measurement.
{"formula": "Tl2HgZnCl6", "space_group": "C2/m", "property": "Bader charges", "method": {"name": "r²SCAN+rVV10, with Bader's analysis of the density", "program": "our DFT code", "known_error": "In our tests on over 100 crystals, our DFT code's and VASP's mean charges of an element differed by 0.01 e in the median, and by about 0.3 e at most, in perchlorates, where our DFT code's match a calculation with all the electrons."}, "notes": ["Sites are numbered by element in the order of the structure's list, and are given only where an element's atoms differ by 0.05 e or more.", "A Bader charge is not an oxidation state: in a salt it's usually smaller, and in an alloy it also counts how the atoms share the space.", "Our own script averages the atoms' charges, and gives any maximum of the density on a bond between two like atoms of a non-metal or metalloid to those atoms.", "The values leave out spin–orbit coupling.", "The remaining notes are on the crystal's structure and ground state.", "Without spin–orbit coupling, the gap in r²SCAN+rVV10 of a halide of Tl or Pb is typically about 10% too narrow."], "structure": {"cell": {"a": 11.874, "b": 7.058, "c": 7.526, "beta": 125.02}, "sites": [["Tl", "4i", 0.2396, 0, 0.7264], ["Hg", "2a", 0, 0, 0], ["Zn", "2d", 0, 0.5, 0.5], ["Cl", "4i", 0.2445, 0, 0.1629], ["Cl", "8j", 0.0431, 0.2624, 0.3203]], "relaxed_in": "r²SCAN+rVV10", "starting_structure": "a calculated one from the Alexandria database"}, "values": {"mean_charges_e": {"Tl": 0.78, "Hg": 0.94, "Zn": 1.23, "Cl": -0.62}, "charges_of_unlike_sites_e": {"Cl1": -0.55, "Cl2": -0.66}, "mean_basin_volumes_Å3": {"Tl": 31.0, "Hg": 20.1, "Zn": 10.4, "Cl": 27.6}}, "ground_state": {"method": "r²SCAN+rVV10", "program": "our DFT code", "energy_above_hull_meV_per_atom": 39, "magnetic_order": "none"}, "notes_on_the_results": {"notes": ["The remaining notes are on the crystal's structure and ground state.", "The crystal's relaxation began in space group P-1 with 10 atoms in the primitive cell, and ended within 0.03 Å of the higher symmetry of space group C2/m."]}, "run_times": {"this_property": ["Our DFT code, r²SCAN+rVV10 single point with Bader charges (10 atoms, 180 k-points): 10 s on 16 vCPUs (AMD EPYC)."]}}